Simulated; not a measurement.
{"formula": "La2Rh4AlGe3", "space_group": "P-4m2", "property": "orbital make-up of the electronic states", "method": {"name": "r²SCAN, with Löwdin's projections of the states", "program": "our DFT code", "known_error": "In our tests on 61 crystals, our DFT code and VASP agreed within 0.05 eV on a centre and 1 point on a share nine times in ten, but another choice of orbitals often changes a share by 10 to 60% of itself, and typically moves a centre by 0.1 eV, or by 0.3 for an early metal's d and 0.7 for a metal's p."}, "notes": ["Our DFT code projects the states on free atoms' orbitals, made orthogonal by Löwdin's method, and our own script averages over energy, so counts and shares are approximate.", "A shell's centre is the mean energy of the middle 80% of its filled states, over all its element's atoms, and its marks are the means around their 10% and 90% points. Its count includes its share of the bonds, so a formally empty shell has one too.", "Energies are from the Fermi level, and states are counted down to −12 eV, or −17 for La 5d, Al 3p, Ge 4s and Ge 4p. A shell may have gaps between its marks, so its centre is a mean and needn't be a level. Weight in a distant band can pull a mark far out, and the centre too.", "Densities of states are of both spins, and are converged to about 5%, except beside narrow peaks and in dips. Those at the Fermi level are averaged over about 0.1 eV, so beside a steep edge they take in its tail.", "The rest of the states lies in shells that aren't named, such as most elements' outer s, or in no orbital, as between the atoms. Most metals' empty p shells aren't projected on, so their neighbours' counts and shares take in part of that weight.", "The d shell of La is wide enough to take in part of the neighbours' states, so its weight in the filled states and at the Fermi level can be too high.", "The f shell of La is empty in the free atom, so its count is mixed in from other states, and its weight in the filled states and at the Fermi level depends much on the projection."], "structure": {"cell": {"a": 4.244, "c": 10.314}, "sites": [["La", "2g", 0, 0.5, 0.2517], ["Rh", "1a", 0, 0, 0], ["Rh", "1b", 0.5, 0.5, 0], ["Rh", "2g", 0, 0.5, 0.631], ["Al", "1c", 0.5, 0.5, 0.5], ["Ge", "1d", 0, 0, 0.5], ["Ge", "2g", 0, 0.5, 0.8733]], "relaxed_in": "r²SCAN", "starting_structure": "a calculated one from the Alexandria database"}, "values": {"filled_shells": {"La 5d": {"electrons_per_atom": 2.1, "centre_eV": -2.67, "lower_mark_eV": -7.4, "upper_mark_eV": -0.3}, "La 4f": {"electrons_per_atom": 0.2, "centre_eV": -1.92, "lower_mark_eV": -4.8, "upper_mark_eV": -0.2}, "Rh 4d": {"electrons_per_atom": 8.4, "centre_eV": -2.78, "lower_mark_eV": -4.6, "upper_mark_eV": -1.3}, "Al 3p": {"electrons_per_atom": 1.9, "centre_eV": -3.42, "lower_mark_eV": -8.7, "upper_mark_eV": -0.4}, "Ge 4s": {"electrons_per_atom": 1.3, "centre_eV": -9.23, "lower_mark_eV": -10.0, "upper_mark_eV": -4.8}, "Ge 4p": {"electrons_per_atom": 2.7, "centre_eV": -3.45, "lower_mark_eV": -5.4, "upper_mark_eV": -0.7}}, "states_at_the_fermi_level_per_eV_per_atom": 0.76, "mean_states_per_eV_per_atom_in_ranges_from_the_fermi_level": {"−1.5 to 0 eV": 0.53, "−0.3 to 0 eV": 0.65, "0 to 0.3 eV": 0.63, "0 to 1.5 eV": 0.53}, "shares_at_the_fermi_level_percent": {"Rh 4d": 31, "La 5d": 26, "Ge 4p": 22, "Al 3p": 9, "La 4f": 3, "Ge 4s": 2, "the rest": 7}, "states_at_the_fermi_level_per_eV_per_atom_of_its_element": {"La 5d": 1.0, "La 4f": 0.12, "Rh 4d": 0.6, "Al 3p": 0.65, "Ge 4s": 0.053, "Ge 4p": 0.55}}, "ground_state": {"method": "r²SCAN", "program": "our DFT code", "energy_above_hull_meV_per_atom": 60, "magnetic_order": "none"}, "notes_on_the_results": {"notes": ["Within 1.5 eV of the Fermi level the density of states, per eV and atom and averaged over about 0.1 eV, is highest (0.76) at the Fermi level. Within 1.5 eV of the Fermi level it is lowest (0.35) at +1.35 eV."]}, "run_times": {"this_property": ["Our DFT code, r²SCAN single point with density of states (10 atoms, 324 k-points, 1,792-point k-mesh for the density of states): 31 s on 16 vCPUs (AMD EPYC)."]}}